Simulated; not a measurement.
{"formula": "Li2Cr3WO8", "space_group": "Cc", "property": "refractive index and optical absorption", "method": {"name": "r²SCAN+U by independent particles, moved to HSE06's gap, without excitons, local fields, phonons or spin–orbit coupling", "program": "dft", "known_error": "We have no test on magnets, and in our tests on 54 other crystals with direct gaps over 1.2 eV, it missed the refractive index measured below the gap by 3% on average."}, "notes": ["In a magnet one shift for all transitions is crude, and those within an ion's own shell, which colour many such crystals, are missing. If p, d or f levels of W form a band edge, spin–orbit coupling mixes them, which can brighten a weak or forbidden transition, though not one that parity forbids, and can shrink the spread between polarisations.", "Spin–orbit coupling, which is left out, may change the gap and this spectrum.", "The onsets share the error of HSE06's gap. In our tests on 44 magnetic insulators of 3d metals, HSE06 missed the measured gap, mostly an edge of absorption, by 0.7 eV on average, and was usually too wide.", "Coordinates of k are in the reciprocal axes of the conventional cell.", "The remaining notes are on the crystal's structure and ground state.", "The gap in r²SCAN+U may be too narrow, but a U on Mo or W can also open a gap in a crystal that is really a metal.", "The magnetic orders were compared without spin–orbit coupling, which is strong on W, and can change which is lowest.", "r²SCAN+U can choose the wrong magnetic order, or give one to a crystal that really has none.", "With a U, an order of the d orbitals can distort a crystal far more than it really does."], "caution": "Some of these results are doubtful; see the notes after them.", "values": {"refractive_index_at_long_wavelengths": 2.29, "electronic_permittivity": 5.22, "refractive_index_at_589_nm": 2.41, "refractive_index_at_589_nm_by_polarisation": {"at 11° from c": 2.39, "along b": 2.41, "at 12° from a": 2.44}, "birefringence_at_long_wavelengths": 0.037, "birefringence_at_589_nm": 0.047, "abbe_number": null, "onset_of_direct_absorption_at_1_per_μm_eV": 1.72, "onset_above_band_gap_eV": 0.29, "onset_of_direct_absorption_at_10_per_μm_eV": 3.0, "direct_absorption_at_589_nm_per_μm": 1.9, "efficiency_of_an_ideal_solar_cell_0.5_μm_thick_by_direct_absorption_percent": 23.0}, "structure": {"cell": {"a": 5.82, "b": 10.148, "c": 9.522, "beta": 90.56}, "sites": [["Li", "4a", 0, 0.0016, 0], ["Li", "4a", 0.0001, 0.3335, 0.4107], ["Cr", "4a", 0.0042, 0.1702, 0.7216], ["Cr", "4a", 0.2466, 0.4146, 0.7221], ["Cr", "4a", 0.2558, 0.0835, 0.2205], ["W", "4a", 0.0007, 0.3342, 0.9954], ["O", "4a", 0.0009, 0.4822, 0.8497], ["O", "4a", 0.0016, 0.0013, 0.8162], ["O", "4a", 0.2237, 0.2611, 0.8478], ["O", "4a", 0.2435, 0.413, 0.101], ["O", "4a", 0.2458, 0.084, 0.6029], ["O", "4a", 0.2832, 0.2382, 0.3531], ["O", "4a", 0.4978, 0.3344, 0.6032], ["O", "4a", 0.4998, 0.1669, 0.1137]], "relaxed_in": "r²SCAN+U (U = 1 eV on Cr and 3 eV on W)", "starting_structure": "a calculated one from the Materials Project"}, "ground_state": {"method": "r²SCAN+U", "program": "dft", "energy_above_hull_meV_per_atom": 19, "magnetic_order": "ferrimagnetic", "kind_of_order_is_decided_in_this_method": false}, "notes_on_the_results": {"notes": ["Every transition is moved up by 0.01 eV, which makes the least direct gap 1.54 eV, as in HSE06. The band gap in HSE06 is 1.43 eV, and without phonons nothing is absorbed between the two.", "The transition across r²SCAN+U's least direct gap, at the zone-boundary point k = (0, 1, 0), is weak: its Kane energy 2|p|²/m is 0.05 eV, as a mean over polarisations. No transition at that point up to 3.0 eV higher has a mean Kane energy of 1 eV.", "Some polarisation reaches 1 per μm at 1.61 eV, and at 1.76 eV all of them do, a spread of 0.15 eV. The first polarisation lies along b and the last at 37° from c, 90° apart.", "Up to 9 eV, the mean ε₂, smoothed by 0.1 eV, has peaks of 2.6 at 3.2 eV and 6.0 at 6.2 eV.", "Light of 589 nm lies above the direct gap, so the index there is the real part of a complex one, which we haven't tested and which can change fast with the wavelength. The mean index rises by 0.0589 from 656 to 486 nm, for an Abbe number of 24.0, which doesn't count, since the crystal absorbs at or near those wavelengths.", "Sunlight (AM1.5G) offers 31.6 mA/cm² above the band gap of 1.43 eV, of which a film 500 nm thick on a mirror, with no reflection at its front, absorbs 22.2 by direct transitions. With only the radiative loss of a perfect absorber with that gap, a film's efficiency would be 23.0%.", "HSE06 can hold up moments and open a false gap in a compound of a 4d or 5d metal that is really a metal, as many ruthenates and molybdates are.", "The remaining notes are on the crystal's structure and ground state.", "The crystal's relaxation began in space group P6_3mc with 28 atoms in the primitive cell, and didn't keep that symmetry.", "The lowest calculated mixture of competing phases rests on the fitted energy of W, with which that metal's compounds are usually off by 0.1 eV for each of its atoms, and seldom by over 0.3. Alloys and other metal-rich compounds of W are left out in r²SCAN+U, and one of them might lower the mixture.", "The magnetic order is undecided, since the lowest states are too close to rank with confidence.", "The gap depends on the order: in r²SCAN+U and on the same k-points, another state, with opposed spins and no net moment, has a gap that is 0.30 eV wider."]}, "run_times": {"this_property": ["HSE06 single point, 2 runs (28 atoms, 24 k-points, spin-polarised): 47 s to 4.1 min each on 16 vCPUs.", "PBEsol+U single point, 2 runs (28 atoms, 12 k-points, spin-polarised): 7 to 10 s each on 4 vCPUs (AMD EPYC).", "PBEsol+U search for the lowest filling of the orbitals (28 atoms, 12 k-points, spin-polarised, light settings): 53 s on 4 vCPUs (AMD EPYC).", "r²SCAN+U single point with independent-particle optics (28 atoms, 128 k-points, 64-point k-mesh for the optics, 223 bands, k·p interpolation between the k-points, spin-polarised): 55 s on 16 vCPUs (AMD EPYC).", "r²SCAN+U single point with independent-particle optics (28 atoms, 128 k-points, 1 k-point for the optics, 77 empty bands, spin-polarised): 68 s on 16 vCPUs (AMD EPYC).", "Together these used 1.9 vCPU-hours."]}}